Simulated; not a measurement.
{"formula": "Bi6GaNb3O18", "space_group": "P1", "property": "band gap under pressure", "method": {"name": "r²SCAN, from cells of slightly less and more volume with the shape and atoms relaxed, at 0 K", "program": "dft", "known_error": "In our tests of r²SCAN on nine mostly stiff crystals without moments, the gap's dE/d ln V was on average 1.0 eV from the measured one and its dE/dP 7 meV per GPa, though a soft crystal's error per GPa can be many times that."}, "notes": ["The slopes leave out spin–orbit coupling, which can change them."], "caution": "Some of these results are doubtful; see the notes after them.", "values": {"gap_slope_with_pressure_meV_per_GPa": null, "gap_slope_with_log_volume_eV": null, "least_direct_gap_slope_with_log_volume_eV": null, "hydrostatic_bulk_modulus_GPa": 75.1}, "structure": {"cell": {"a": 5.432, "b": 5.49, "c": 13.039, "alpha": 90.24, "beta": 101.51, "gamma": 90.21}, "sites": [["Bi", "1a", 0, 0, 0], ["Bi", "1a", 0.0409, 0.5144, 0.1953], ["Bi", "1a", 0.2663, 0.5078, 0.6199], ["Bi", "1a", 0.4441, 0.4639, 0.9945], ["Bi", "1a", 0.5848, 0.9917, 0.2002], ["Bi", "1a", 0.7445, 0.0106, 0.6211], ["Ga", "1a", 0.333, 0.0629, 0.7776], ["Nb", "1a", 0.1657, 0.0575, 0.4316], ["Nb", "1a", 0.6684, 0.5599, 0.4326], ["Nb", "1a", 0.8399, 0.5674, 0.7833], ["O", "1a", 0.0281, 0.3027, 0.7362], ["O", "1a", 0.0339, 0.0564, 0.2916], ["O", "1a", 0.095, 0.797, 0.7381], ["O", "1a", 0.2494, 0.2729, 0.1019], ["O", "1a", 0.2681, 0.7708, 0.1034], ["O", "1a", 0.327, 0.1059, 0.6095], ["O", "1a", 0.3458, 0.0925, 0.9219], ["O", "1a", 0.3718, 0.3733, 0.4339], ["O", "1a", 0.4658, 0.8763, 0.4358], ["O", "1a", 0.5276, 0.3877, 0.7738], ["O", "1a", 0.64, 0.8843, 0.773], ["O", "1a", 0.6606, 0.5849, 0.2916], ["O", "1a", 0.674, 0.6036, 0.6046], ["O", "1a", 0.7517, 0.273, 0.1021], ["O", "1a", 0.7765, 0.7728, 0.1051], ["O", "1a", 0.9075, 0.3034, 0.4722], ["O", "1a", 0.969, 0.8019, 0.4761], ["O", "1a", 0.9667, 0.5604, 0.9239]], "relaxed_in": "r²SCAN", "starting_structure": "a guess, made by putting other elements into another crystal's structure, and relaxing or resizing it with learned potentials"}, "ground_state": {"method": "r²SCAN", "program": "dft", "energy_above_hull_meV_per_atom": 5, "band_gap_eV": 2.84, "band_gap_with_spin_orbit_eV": 2.82, "magnetic_order": "none"}, "notes_on_the_results": {"notes": ["With 2% less and more volume (steps of 0.02 in ln V), and the shape and atoms relaxed, the pressure changes by +1.63 and −1.38 GPa, which is a bulk modulus of 75.1 GPa. Each 1% of volume changes a by 0.29%, b by 0.40% and c by 0.31%, and the angles too.", "The r²SCAN gap changes by −91 meV when squeezed and by +57 meV when stretched. Those make no single slope. The squeezed side alone gives a dE/d ln V of 4.55 eV and the stretched side 2.83, and neither counts as a result.", "The least direct gap changes by −40 meV when squeezed and by +53 meV when stretched. Those make no single slope. The squeezed side alone gives a dE/d ln V of 2.01 eV and the stretched side 2.63, and neither counts as a result.", "The remaining notes are on the crystal's structure and ground state.", "Without spin–orbit coupling, a wide gap in r²SCAN of an oxide of Bi is typically within about 10% of the measured edge of absorption."]}, "run_times": {"this_property": ["r²SCAN relaxation in a fixed cell, 11 runs (28 atoms, 112 k-points): from 1.9 min (6 steps) to 3.4 min (9 steps) on 16 vCPUs (AMD EPYC), summing to 30 min.", "r²SCAN single point with band energies, 3 runs (28 atoms, 30 k-points, bands at 57 k-points): 24 to 26 s each on 16 vCPUs (AMD EPYC), summing to 76 s.", "Together these used 8.4 vCPU-hours."]}}